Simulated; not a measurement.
{"formula": "Sc3TiGa4", "space_group": "Pmma", "property": "plasma frequency and Fermi velocity", "method": {"name": "r²SCAN", "program": "The DFT code and BoltzTraP2 26.3.1", "known_error": "In our tests on 28 metals, its plasma frequencies missed the measured ones by 13% in the median and were mostly too high, most of all in the magnets Fe and FeSn, at 1.7 and 2.6 times the measured."}, "notes": ["BoltzTraP2 interpolated the bands from 878 irreducible k-points. The sums over the Fermi surface are at 300 K, without spin–orbit coupling. The plasma frequency is Drude's, unscreened. All electrons are taken to have one mean free path λ, which isn't calculated. Correlations that make electrons heavier are left out.", "These are the figures of the magnetic order that is given, and can change much with that order.", "The remaining notes are on the crystal's structure and ground state.", "r²SCAN can give a metal moments that are too large, or that the real one lacks, and can choose the wrong order."], "values": {"plasma_frequency_eV": 2.71, "rms_fermi_velocity_1e5_m_per_s": 3.61, "resistivity_times_mean_free_path_1e-16_ohm_m2": 30.2, "lowest_plasma_frequency_eV": 2.39, "highest_plasma_frequency_eV": 3.04, "resistivity_times_mean_free_path_along_best_axis_1e-16_ohm_m2": 25.6, "resistivity_times_mean_free_path_along_worst_axis_1e-16_ohm_m2": 35.7, "spin_polarisation_of_current_percent": -18}, "structure": {"cell": {"a": 9.521, "b": 6.125, "c": 4.907}, "sites": [["Sc", "2a", 0, 0, 0], ["Sc", "2e", 0.25, 0, 0.3905], ["Sc", "2f", 0.25, 0.5, 0.3726], ["Ti", "2b", 0, 0.5, 0], ["Ga", "4h", 0, 0.2616, 0.5], ["Ga", "4k", 0.25, 0.2613, 0.8698]], "relaxed_in": "r²SCAN", "starting_structure": "a calculated one from the Alexandria database"}, "ground_state": {"method": "r²SCAN", "program": "dft", "energy_above_hull_meV_per_atom": 71, "magnetic_order": "ferromagnetic"}, "notes_on_the_results": {"notes": ["The plasma frequency is 3.04 eV along b, 2.66 along a and 2.39 along c, with a root mean square of 2.71.", "The resistivity times λ is 25.6 × 10⁻¹⁶ Ω m² along b, 31.2 along a and 35.7 along c, with a harmonic mean of 30.2.", "The mean plasma frequency is 1.73 eV for the majority spin and 2.09 eV for the minority spin, which add in squares. In these sums the two spins have 0.09 and 0.30 states per eV and atom, with root-mean-square velocities of 4.77 and 3.17 × 10⁵ m/s. With one relaxation time, the current's spin polarisation is 18%, in favour of the minority spin."]}, "run_times": {"this_property": ["r²SCAN single point with band energies, 8 runs (16 atoms, 336 k-points, spin-polarised): from 23 s (bands at 60 k-points) to 2.5 min (bands at 320 k-points) on 16 vCPUs, summing to 12 min.", "BoltzTraP2, band interpolation and Boltzmann transport, 4 runs (16 atoms, 18 bands): from 3 s (60 irreducible k-points) to 10 s (878 irreducible k-points) on 4 vCPUs (AMD EPYC), summing to 23 s.", "Together these used 3.2 vCPU-hours."]}}